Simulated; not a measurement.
{"formula": "MgHg3S4", "space_group": "P-43m", "property": "Raman spectrum", "method": {"name": "harmonic modes at Γ, from force constants by displacements in r²SCAN+rVV10, and Born charges and Raman tensors by perturbation theory in r²SCAN, with Placzek's formula for a powder's areas at 532 nm and 300 K, off resonance", "program": "The DFT code, with our own scripts for the modes, their symmetries and their areas", "known_error": "In our tests on 40 insulators, half of 110 measured Raman lines were met within 1.4%, and nine in ten within 7%; the line of largest area was the one that is measured strongest in 8 of 10 crystals (whose spectra we took from memory), and no efficiency was set against a measured one."}, "notes": ["Strongest means of largest area. Widths aren't calculated, and a narrow line may stand taller.", "Only a few kinds of bond are examined in naming a mode's motion, so it may also stretch others.", "The values leave out spin–orbit coupling.", "The remaining notes are on the crystal's structure and ground state.", "Without spin–orbit coupling, a narrow gap in r²SCAN+rVV10 of a compound of Sb, Te, Hg or Tl can be too wide as well as too narrow."], "caution": "Some of these results are doubtful; see the notes after them.", "values": {"lines_allowed_by_symmetry": 6, "strongest_line_cm-1": 143, "strongest_line_percent_of_area": 93, "strongest_line_efficiency_1e-9_per_cm_per_sr": 2600, "total_efficiency_1e-9_per_cm_per_sr": 2800, "lines": [{"frequency_cm-1": 40, "symmetry": "T2", "area_percent_of_strongest": null, "kinetic_energy_and_motion": "Hg 75%"}, {"frequency_cm-1": 143, "symmetry": "T2", "area_percent_of_strongest": 100, "kinetic_energy_and_motion": "S 44%, Hg 38%, Mg 17%"}, {"frequency_cm-1": 218, "symmetry": "T2", "area_percent_of_strongest": "<1", "kinetic_energy_and_motion": "S 81%; stretches Hg–S"}, {"frequency_cm-1": 281, "symmetry": "E", "area_percent_of_strongest": "<1", "kinetic_energy_and_motion": "S 100%; stretches Hg–S"}, {"frequency_cm-1": 285, "symmetry": "A1", "area_percent_of_strongest": 2, "kinetic_energy_and_motion": "S 100%"}, {"frequency_cm-1": 338, "symmetry": "T2", "area_percent_of_strongest": 5, "kinetic_energy_and_motion": "Mg 57%, S 43%; stretches Mg–S"}], "optical_modes_by_where_symmetry_allows_them": {"Raman": "A1 + E", "Raman and infrared": "4T2", "neither Raman nor infrared": "2T1"}, "mean_electronic_permittivity": 7.18}, "structure": {"cell": {"a": 5.83}, "sites": [["Mg", "1a", 0, 0, 0], ["Hg", "3c", 0, 0.5, 0.5], ["S", "4e", 0.2422, 0.2422, 0.2422]], "relaxed_in": "r²SCAN+rVV10", "starting_structure": "a calculated one from the Alexandria database"}, "ground_state": {"method": "r²SCAN+rVV10", "program": "dft", "energy_above_hull_meV_per_atom": 54, "magnetic_order": "none"}, "notes_on_the_results": {"notes": ["Its lines under 50 cm⁻¹ aren't counted among the strongest, in the shares or in the efficiencies. They lie close to the laser's own line, and their areas go nearly as the inverse square of an unsure frequency. As calculated, and in percent of the strongest line above 50 cm⁻¹, the area is 258 at 40 cm⁻¹.", "With a least direct gap of only 0.76 eV in r²SCAN+rVV10, the Raman strengths are rough, and in our test a gap of 1.2 eV gave ZnO the wrong strongest line. They grow fast as a gap narrows, so any error in the gap shows in them, and a laser of 2.33 eV that is near the real gap, or above it, gives other strengths, by resonance.", "The lowest frequency is too near zero to tell whether the crystal would distort, since for such a vibration a real one under 20 cm⁻¹ can't be told from an imaginary one.", "Polar modes are given at their transverse frequencies, with only the Raman area that is scattered within about 15 cm⁻¹ of those. Their longitudinal and oblique waves scatter at other frequencies, up to 357 cm⁻¹, and are left out of the lines, the total and the shares.", "A separate calculation of its harmonic spectrum, by frozen waves, found no imaginary mode at its own wavevectors."]}, "run_times": {"this_property": ["r²SCAN+rVV10 finite-difference Γ-point phonons with their ground state (8 atoms, 256 k-points): 28 s on 16 vCPUs (AMD EPYC).", "r²SCAN DFPT permittivity and Born charges with their ground state (8 atoms, 256 k-points, 9×9×9 k-mesh for the density and further k-points of its own for the field's response): 37 s on 16 vCPUs (AMD EPYC).", "r²SCAN DFPT Raman tensors and χ⁽²⁾ with their ground state (8 atoms, 4×4×4 k-mesh, 11×11×11 k-mesh for the density and further k-points of its own for the field's response): 79 s on 16 vCPUs (AMD EPYC).", "Together these used 38 vCPU-minutes."]}}